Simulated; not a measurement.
{"title": "Hydrogen abstraction by a radical, on α-cristobalite SiO₂(101) with 4.9 single silanols per nm²: first SiH₂(NEt₂)₂ binds at O–H and loses NEt₂ as HNEt₂; and in this step the radical O takes a hydrogen from the grafted group's central atom", "sort": "hydrogen abstraction by a radical", "process": "Steps of this sort occur in a plasma's half-cycle of atomic layer deposition. These molecules and this surface are one of many combinations that were calculated for comparison, and need not be a working process.", "equation": "O–SiH₂(NEt₂)* + O → O–SiH(NEt₂)* + OH", "notation": "A star marks what is bound to the surface. The atoms before a grafted atom count the surface's hydrogens that its ligands have taken, and it may be bonded to more. NEt₂ is diethylamido.", "surface": "α-cristobalite SiO₂(101) with 4.9 single silanols per nm², carrying the product of O–H* + SiH₂(NEt₂)₂ → O–SiH₂(NEt₂)* + HNEt₂. Its Si atom is bonded to one O of the face's own", "molecules": ["SiH₂(NEt₂)₂, bis(diethylamino)silane (BDEAS)", "O, oxygen atom"], "series": [{"series": "on α-cristobalite SiO₂(101) with 4.9 single silanols per nm²: first SiH₂(NEt₂)₂ binds at O–H and loses NEt₂ as HNEt₂; and in this step the radical R takes a hydrogen from the grafted group's central atom", "what_changes": "the radical R", "here": "O"}], "method": {"slab": "The slab was cut from the bulk crystal, with two sheets of tetrahedra. Its lowest layers are held at the bulk's places, and their cut bonds are capped with H. Its top was annealed with the learned potential PET-MAD-S 1.6, and r²SCAN+rVV10 then chose among several forms. The cell has r²SCAN+rVV10's own lattice constants. For this record DFT relaxed all but the 40 held atoms of the slab's 129 (Si₃₃C₄H₂₇NO₆₄), in a periodic cell of 12.86 by 12.86 Å at 99° (1.63 nm²) that is 25 Å high.", "dft": "Plane-wave PAW DFT in our DFT code, with a cutoff of 540 eV (around which the plane waves fade out), the Γ point alone, Gaussian smearing of 0.01 eV and a dipole correction. Each gas is one molecule in a box, at the same cutoff. Structures were converged on r²SCAN+rVV10's own forces, to 0.03 eV/Å unless a doubt says otherwise, by our optimiser, in which a learned potential only chooses the next point. Each energy is then a single point with a search for lower electronic states, magnetic ones included. The values in HSE06-D3(BJ), rev-vdW-DF2, RPBE and ωB97M-V are such single points on r²SCAN+rVV10's structures, and not those methods' own minima or saddles. RPBE has no dispersion term, so can put a state that dispersion binds, as it does a large adsorbed molecule, far too high.", "search": "The radical was set down by rule at the 2 most open sites, and the path was sought in DFT from there, with no wider search. Each saddle has a negative curvature in DFT, and was followed down on both sides. Another path, or another reaction altogether, may exist.", "clusters": "A value “on a cluster” is the slab's in ωB97M-V, plus the named method's less ωB97M-V's on H5NO2Si, which is cut from each structure around the reacting atoms, with H on its 3 cut bonds. A gas is its own cluster. Those runs are our DFT code's, all-electron and scalar-relativistic, with the functionals in x2c-TZVPPall with added diffuse functions, and with no counterpoise correction. CCSD(T) is on restricted Hartree–Fock orbitals, with a frozen core and frozen natural orbitals, in x2c-TZVPPall, and MP2 adds the step to x2c-QZVPPall with diffuse functions, without extrapolating. Whatever the cluster leaves out, such as most of a molecule's binding by dispersion, stays the hybrid's.", "zero_point_terms": "They are harmonic, from the vibrations of 6 atoms at and around the reacting bonds, with all the others held. Each is for r²SCAN+rVV10's own states, and needn't suit a method whose value is between others.", "warnings": "The optimiser's points go through the program's interface for dynamics, which can warn of a trajectory's energy whenever the search jumps to an unrelated structure. A real change of electronic state at a given structure shows against its single point, and is then listed as a doubt."}, "known_errors": ["This sort of step hasn't been checked against measurements. Where 17 of our saddles' energies from the gas were set against experiments, mostly for small molecules on silicon and metals, r²SCAN+rVV10 was off by 0.38 eV on average (70% of their mean size), and too low in 16. On the same structures the error was 0.30 eV (55%) in rev-vdW-DF2, 0.28 eV (51%) in RPBE.", "On our structures, mostly of non-metals, VASP's single points repeated 133 of r²SCAN+rVV10's barriers to 0.008 eV on average (1% of their mean size), and 159 reaction energies to 0.012 eV (1%). A finer k-mesh moved such values by under 0.01 eV on average (under 1%), and by 0.17 eV at most.", "Energies are electronic ones, extrapolated to no smearing, with no zero-point, thermal or entropy terms and no spin–orbit coupling. They hold for this slab and coverage, and the slab's size wasn't varied for this case."], "doubts": ["Some of these results are doubtful; see the notes after them."], "reacting_bonds": {"site_and_mechanism": "from a SiH₂ bonded to one N and one O", "bonds_to_form": ["O130–H114"], "bonds_to_break": ["Si112–H114"]}, "outcome": "One saddle was found on the path.", "values": [{"quantity": "barrier", "definition": "The energy of the saddle less that of the path's start.", "eV": {"r²SCAN+rVV10": 0.01, "CCSD(T) on a cluster": null, "HSE06-D3(BJ)": -0.01, "rev-vdW-DF2": 0.0, "RPBE": -0.03, "ωB97M-V": 0.0}, "agreement": "The slab's 4 methods with dispersion lie on both sides of zero, and span 0.02 eV.", "zero_point_term_to_add_eV": {"r²SCAN+rVV10": -0.01}}, {"quantity": "saddle's energy from the gas", "definition": "The energy of the saddle less that of the reactants apart. It's negative where the saddle lies below the gas's level.", "eV": {"r²SCAN+rVV10": -0.19, "CCSD(T) on a cluster": null, "HSE06-D3(BJ)": -0.09, "rev-vdW-DF2": -0.19, "RPBE": 0.07, "ωB97M-V": -0.13}, "agreement": "The slab's 4 methods with dispersion agree on the sign, and span 0.10 eV, or 53% of r²SCAN+rVV10's value. RPBE, without dispersion, has the opposite sign to r²SCAN+rVV10.", "zero_point_term_to_add_eV": {"r²SCAN+rVV10": 0.0}}, {"quantity": "reverse barrier", "definition": "The energy of the saddle less that of the path's end.", "eV": null, "withheld_because": ["Relaxed again in a lower electronic state, the path's end reacted further, so it isn't the equation's product."]}, {"quantity": "largest rise", "definition": "Each method's own largest rise from one state to a later one, between the reactants and the products, among the states that it calculated. In r²SCAN+rVV10 it's from the path's end to the products apart.", "eV": null, "withheld_because": ["Relaxed again in a lower electronic state, the path's end reacted further, so it isn't the equation's product."]}, {"quantity": "adsorption energy", "definition": "The energy of the path's start less that of the reactants apart. It's negative where the gas binds, before it reacts. That state is only where the aimed path led, and no other place was searched.", "eV": {"r²SCAN+rVV10": -0.2, "CCSD(T) on a cluster": null, "HSE06-D3(BJ)": -0.08, "rev-vdW-DF2": -0.2, "RPBE": 0.1, "ωB97M-V": -0.13}, "agreement": "The slab's 4 methods with dispersion agree on the sign, and span 0.12 eV, or 60% of r²SCAN+rVV10's value. RPBE, without dispersion, has the opposite sign to r²SCAN+rVV10.", "zero_point_term_to_add_eV": {"r²SCAN+rVV10": 0.01}}, {"quantity": "reaction energy", "definition": "The energy of the products apart less that of the reactants apart. It's negative where the step releases energy. The surface after was relaxed from this path's end, and may not be in its lowest form.", "eV": {"r²SCAN+rVV10": -0.58, "CCSD(T) on a cluster": null, "HSE06-D3(BJ)": -0.47, "rev-vdW-DF2": -0.64, "RPBE": -0.66, "ωB97M-V": -0.29}, "agreement": "The slab's 4 methods with dispersion agree on the sign, and span 0.35 eV, or 60% of r²SCAN+rVV10's value. RPBE, without dispersion, has the same sign as r²SCAN+rVV10.", "zero_point_term_to_add_eV": {"r²SCAN+rVV10": -0.03}}, {"quantity": "reaction energy before anything leaves", "definition": "The energy of the path's end less that of the reactants apart.", "eV": null, "withheld_because": ["Relaxed again in a lower electronic state, the path's end reacted further, so it isn't the equation's product."]}, {"quantity": "desorption energy of what leaves", "definition": "The energy of the products apart less that of the path's end. It includes the surface's relaxation afterwards, and no barrier to it was searched for.", "eV": null, "withheld_because": ["Relaxed again in a lower electronic state, the path's end reacted further, so it isn't the equation's product."]}], "notes": ["A separate search over sites and conformers found no product of this equation alone that lies more than 0.05 eV below this path's.", "No rate is given, since the barrier or the vibrations that were calculated don't support one.", "CCSD(T) on a cluster gave no energy for the arriving gas, the path's start and the saddle. A closed shell or a doublet on the cluster can't stand for the slab's spin."], "states": {"about": "All of these are r²SCAN+rVV10's, unless a key names another method. An atom's number is its place in the cell, and a bonded neighbour is any atom within about 1.3 times the sum of the covalent radii, which at a saddle can be a mere contact. Energies count from the surface before the step, with any arriving gas far away. An imaginary wavenumber is from DFT's curvature along a direction that the optimiser's model gave, so its size is a lower limit. Stiff vibrations are the harmonic ones above 1300 cm⁻¹, of the atoms around the reacting bonds alone. Atoms' moments are Hirshfeld's. A slab's gap and edges are those of the whole thin slab at its k-points, surface states and underside included, so they aren't the material's own. Where a molecule has no bound empty level, its LUMO is a state of its box. The dipole is the whole cell's, and is positive where its positive end is on top.", "in_order": [{"state": "the surface before the step", "is": "a minimum", "lengths_Å": {"Si112–H114": 1.48}, "stiff_vibrations_per_cm": [2221, 2232], "bonded_neighbours_Å": {"Si112": "H114 1.48, H113 1.48, O105 1.63, N117 1.75", "H114": "Si112 1.48"}, "bader_charges_e": {"Si112": 3.05, "H114": -0.7}, "gap_eV": {"r²SCAN+rVV10": 5.18, "HSE06-D3(BJ)": 6.03}, "band_edges_from_the_vacuum_eV": {"r²SCAN+rVV10": {"highest_filled": -6.23, "lowest_empty": -1.04}, "HSE06-D3(BJ)": {"highest_filled": -6.9, "lowest_empty": -0.87}}, "dipole_e_Å": 0.4}, {"state": "the arriving gas", "is": "an atom of O", "bonded_neighbours_Å": {"O130": "none"}, "bader_charges_e": {"O130": 0.0}, "moments_muB": {"molecule": 2.0, "O130": 2.0}}, {"state": "the path's start", "is": "a minimum", "energy_eV": -0.2, "lengths_Å": {"O130–H114": 2.72, "Si112–H114": 1.48}, "stiff_vibrations_per_cm": [2221, 2225], "bonded_neighbours_Å": {"Si112": "H114 1.48, H113 1.48, O105 1.63, N117 1.75", "H114": "Si112 1.48", "O130": "none"}, "bader_charges_e": {"Si112": 3.05, "H114": -0.69, "O130": -0.05}, "moments_muB": {"cell": 2.0, "O130": 1.9}, "gap_eV": {"r²SCAN+rVV10": 1.37, "HSE06-D3(BJ)": 2.81}, "dipole_e_Å": 0.38}, {"state": "the saddle", "is": "a saddle", "energy_eV": -0.19, "lengths_Å": {"O130–H114": 2.37, "Si112–H114": 1.49}, "angles_deg": {"Si112–H114–O130": 119}, "imaginary_wavenumber_per_cm": 41, "stiff_vibrations_per_cm": [2180, 2222], "bonded_neighbours_Å": {"Si112": "H113 1.48, H114 1.49, O105 1.63, N117 1.75", "H114": "Si112 1.49", "O130": "none"}, "bader_charges_e": {"Si112": 3.05, "H114": -0.68, "O130": -0.05}, "moments_muB": {"cell": 2.0, "O130": 1.9}, "gap_eV": {"r²SCAN+rVV10": 1.34, "HSE06-D3(BJ)": 2.77}, "dipole_e_Å": 0.39}, {"state": "the path's end", "is": "a minimum", "lengths_Å": {"O130–H114": 0.97, "Si112–H114": 2.3}, "stiff_vibrations_per_cm": [2270, 3643], "bonded_neighbours_Å": {"Si112": "H113 1.47, O130 1.62, O105 1.63, N117 1.75", "H114": "O130 0.97", "O130": "H114 0.97, Si112 1.62"}, "bader_charges_e": {"Si112": 3.19, "H114": 0.64, "O130": -1.48}, "gap_eV": {"r²SCAN+rVV10": 5.07, "HSE06-D3(BJ)": 5.92}, "dipole_e_Å": 0.25, "other_bonds_since_the_reactants": "Si112–O130 formed"}, {"state": "the surface after the step", "is": "a minimum", "stiff_vibrations_per_cm": [2136], "bonded_neighbours_Å": {"Si112": "H113 1.49, O105 1.63, N117 1.75"}, "bader_charges_e": {"Si112": 2.33}, "moments_muB": {"cell": 1.0, "Si112": 0.7}, "gap_eV": {"r²SCAN+rVV10": 2.59, "HSE06-D3(BJ)": 3.14}, "band_edges_from_the_vacuum_eV": {"r²SCAN+rVV10": {"highest_filled": -5.28, "lowest_empty": -2.69}, "HSE06-D3(BJ)": {"highest_filled": -5.71, "lowest_empty": -2.57}}, "dipole_e_Å": 0.38}, {"state": "the leaving gas", "is": "a molecule of HO", "lengths_Å": {"O130–H114": 0.97}, "stiff_vibrations_per_cm": [3716], "bonded_neighbours_Å": {"H114": "O130 0.97", "O130": "H114 0.97"}, "bader_charges_e": {"H114": 0.56, "O130": -0.56}, "moments_muB": {"molecule": 1.0, "O130": 0.96}, "homo_lumo_gap_eV": {"r²SCAN+rVV10": 2.34, "HSE06-D3(BJ)": 4.1}}]}, "structures": {"about": "Positions in Å of the reacting groups and the atoms that hold them, with the vacuum along +z. The slab is periodic in its plane, so two bonded atoms may be printed a cell apart. The minima and saddles are r²SCAN+rVV10's.", "the path's start": "O105 4.85 11.61 14.22; Si112 4.28 11.72 15.74; H113 5.30 11.08 16.61; H114 4.05 13.13 16.12; N117 2.74 10.92 15.88; O130 5.08 14.93 14.37", "the saddle": "O105 4.86 11.61 14.22; Si112 4.30 11.78 15.73; H113 5.31 11.18 16.63; H114 4.06 13.21 16.07; N117 2.76 10.97 15.89; O130 4.75 14.87 14.53", "the path's end": "O105 4.80 11.69 14.27; Si112 4.07 12.16 15.65; H113 5.06 12.03 16.74; H114 2.86 14.04 15.09; N117 2.69 11.10 15.85; O130 3.59 13.71 15.65"}, "notes_on_the_results": {"doubts": ["A lower electronic state turned up at the path's end, and was relaxed there. The path itself was followed in a higher one.", "Another proposed path, which might be lower, came to nothing in DFT. It reacted in another way first.", "The total spin changes between the saddle and the path's end. The crossing between the spin states wasn't calculated, and may lie higher or slow the step.", "At the saddle none of the step's own bonds is clearly forming or breaking: each is either well beyond a bond's length or little changed by the unstable mode, in which O130 moves most. So it's either a very loose saddle or that of another motion on the way, such as a group's turning. Values that rest on it are this path's, and a better path may lie lower."]}, "run_times": ["search for the lowest product with the learned potential PET-MAD and D3(BJ), 2 runs (130 to 145 atoms): 574 to 860 s each on 16 vCPUs (AMD EPYC).", "first guesses at the step's saddles with the learned potential PET-MAD and D3(BJ) (145 atoms): 593 s on 16 vCPUs (AMD EPYC).", "relaxations with a learned potential, and not DFT (129 atoms): 47 s on one shared H100.", "checks of the proposed structures with the learned potential PET-MAD and D3(BJ) (145 atoms): 103 s on 8 vCPUs (AMD EPYC).", "r²SCAN+rVV10 relaxation in our DFT code, with the learned potential PET-MAD choosing the steps, 12 runs (112 to 130 atoms): 32 to 1,629 s each on 16 vCPUs (AMD EPYC, Intel Xeon).", "r²SCAN+rVV10 single point in our DFT code, with a search for lower electronic states, 15 runs (112 to 130 atoms): 43 to 907 s each on 16 vCPUs (AMD EPYC, AMD EPYC 9755, Intel Xeon).", "r²SCAN+rVV10 relaxation of a molecule in our DFT code, with the learned potential PET-MAD choosing the steps (33 atoms): 34 s on 16 vCPUs (AMD EPYC).", "r²SCAN+rVV10 single point of a molecule in our DFT code, with a search for lower electronic states (33 atoms): 33 s on 16 vCPUs (AMD EPYC).", "r²SCAN+rVV10 relaxation of a molecule in our DFT code, with the learned potential PET-MAD choosing the steps, 2 runs (1 to 2 atoms): 26 to 62 s each on 8 vCPUs (AMD EPYC, Intel Xeon).", "r²SCAN+rVV10 single point of a molecule in our DFT code, with a search for lower electronic states, 2 runs (1 to 2 atoms): 25 to 46 s each on 8 vCPUs (AMD EPYC, Intel Xeon).", "r²SCAN+rVV10 search for saddles and their ends in our DFT code, with the learned potential PET-MAD choosing the steps (130 atoms): 5,638 s on 16 vCPUs (AMD EPYC).", "rev-vdW-DF2 single point of a molecule in our DFT code, with a search for lower electronic states, 2 runs (1 to 2 atoms): 12 to 21 s each on 8 vCPUs (AMD EPYC).", "RPBE single point of a molecule in our DFT code, with a search for lower electronic states, 2 runs (1 to 2 atoms): 7 to 10 s each on 8 vCPUs (AMD EPYC).", "HSE06-D3(BJ) single point of a molecule in our DFT code, with a search for lower electronic states, 2 runs (1 to 2 atoms): 9 to 10 s each on 8 vCPUs (AMD EPYC).", "ωB97M-V single point of a molecule in our DFT code, with a search for lower electronic states, 2 runs (1 to 2 atoms): 20 to 26 s each on 8 vCPUs (AMD EPYC).", "rev-vdW-DF2 single point in our DFT code, with a search for lower electronic states (129 atoms): 133 s on 16 vCPUs (Intel Xeon).", "RPBE single point in our DFT code, with a search for lower electronic states (129 atoms): 58 s on 16 vCPUs (Intel Xeon).", "HSE06-D3(BJ) single point in our DFT code, with a search for lower electronic states (129 atoms): 326 s on 16 vCPUs (Intel Xeon).", "ωB97M-V single point in our DFT code, with a search for lower electronic states (129 atoms): 759 s on 16 vCPUs (Intel Xeon).", "rev-vdW-DF2 single points on 4 structures in our DFT code, with a search for lower electronic states (130 atoms): 621 s on 16 vCPUs (Intel Xeon).", "RPBE single points on 4 structures in our DFT code, with a search for lower electronic states (130 atoms): 819 s on 16 vCPUs (Intel Xeon).", "HSE06-D3(BJ) single points on 4 structures in our DFT code, with a search for lower electronic states (130 atoms): 3,987 s on 16 vCPUs (Intel Xeon).", "ωB97M-V single points on 4 structures in our DFT code, with a search for lower electronic states (130 atoms): 3,325 s on 16 vCPUs (AMD EPYC).", "r²SCAN+rVV10 force constants by finite differences in our DFT code, 5 runs (128 to 130 atoms): 313 to 1,282 s each on 16 vCPUs (AMD EPYC, Intel Xeon).", "r²SCAN+rVV10 force constants by finite differences in our DFT code, 2 runs (1 to 2 atoms): 32 to 50 s each on 8 vCPUs (AMD EPYC).", "single points of a molecule or a capped cluster in HSE06-D3(BJ), ωB97M-V, r²SCAN+rVV10, in a triple-zeta basis, in our DFT code, 4 runs (2 to 9 atoms): 4 to 14 s each on 8 vCPUs (Intel Xeon).", "CCSD(T) of a molecule or a capped cluster in a triple-zeta basis, with MP2 in a quadruple-zeta one, in our DFT code, 4 runs (2 to 9 atoms): 11 to 43 s each on 8 vCPUs (Intel Xeon)."]}